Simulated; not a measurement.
{"formula": "GaAl3O6", "space_group": "R-3", "property": "point defect", "of": {"defect": "Ga vacancy"}, "method": {"name": "HSE06 supercell at one k-point, with the atoms held where r²SCAN left them after a search in PBEsol, and corrected for its size", "program": "VASP 6.6.1, with our DFT code for the band gap and the permittivities, and pydefect 0.10.1 for the correction", "known_error": "This sort of defect wasn't checked systematically, but donors' levels deeper than 0.1 eV were 0.3 eV from measured ones on average, and anion vacancies' 0.5 eV; it binds localised holes less deeply than our study in r²SCAN, by up to 2 eV in the widest gaps."}, "notes": ["Charges from +3 to −3 were calculated, in a supercell of 80 atoms whose images lie 9.6 Å apart. There, at one mean-value k-point, away from Γ, VASP relaxed 55 defect structures with PBEsol, and then, with r²SCAN, the best at each charge that the defect held. A relaxation stops, often at its first step in the second functional, once it is predicted to gain under 4 meV more in the first or 8 meV in the second, and that gain is counted. One that runs out of steps may have up to 50 meV left. The size correction (after Kumagai and Oba) uses a static permittivity of 10.0 to 12.8 by axis.", "At a charge of −1 or above, the vacancy's holes can bond the anions around it in many ways. So further starting structures brought those anions together, or moved one towards the empty site. The most promising new structures, if any, were also relaxed in r²SCAN, and count where it finds them clearly lower. A still lower one isn't ruled out.", "The remaining notes are on the crystal's structure and ground state.", "The gap in r²SCAN is typically 20 to 30% too narrow, by our tests."], "caution": "Some of these results are doubtful; see the notes after them.", "structure": {"cell": {"a": 4.816, "c": 26.233}, "sites": [["Ga", "6c", 0, 0, 0.0722], ["Al", "6c", 0, 0, 0.1751], ["Al", "6c", 0, 0, 0.3246], ["Al", "6c", 0, 0, 0.4272], ["O", "18f", 0.0011, 0.3114, 0.1259], ["O", "18f", 0.0115, 0.7051, 0.3746]], "relaxed_in": "r²SCAN", "starting_structure": "an ordered model of a disordered alloy, made by putting other elements into a structure from the Materials Project or the Crystallography Open Database and relaxing it with the learned potential PET-OMat"}, "values": {"host_band_gap_eV": 6.88, "stable_charges": null, "transition_levels": [{"charges": "0/-1", "above_valence_band_eV": null, "below_conduction_band_eV": null}, {"charges": "-1/-2", "above_valence_band_eV": null, "below_conduction_band_eV": null}, {"charges": "-2/-3", "above_valence_band_eV": 2.27, "below_conduction_band_eV": 4.61}]}, "ground_state": {"method": "r²SCAN", "program": "our DFT code", "energy_above_hull_meV_per_atom": 13, "magnetic_order": "none"}, "notes_on_the_results": {"notes": ["VASP then ran HSE06 on two of the defect's structures and on the perfect cell, with the atoms held. Those are the states that were stable in r²SCAN or might become so, and the hybrid hasn't tested any other charge. The valence-band top is the perfect cell's highest level, moved by r²SCAN's step from its k-point to the true top, and the gap of 6.9 eV is HSE06's by our DFT code.", "As the Fermi level rises through the gap, the defect's charge seems to go from 0 to −1, then −2, then −3. (0/−1) isn't settled: at a charge of 0, a further hole may well be held like the one before it, but this method can't show by how much. (−1/−2) isn't settled: at a charge of −1, a further hole may well be held like the one before it, but this method can't show by how much. (−2/−3) lies 2.27 eV above the valence-band top and 4.61 eV below the conduction-band bottom. It isn't known whether the defect can turn positive.", "Counting from the valence-band top, the study from r²SCAN's energies, in the same gap, has (0/−1) not settled; (−1/−2) not settled; (−2/−3) at 3.20 eV. That study's energy at a charge of −2 isn't plain r²SCAN's, whose self-interaction tends to spread a carrier. The trapped hole's energy is taken from its orbital, as calculated in the same structure without that carrier. Not all of that study's levels are settled.", "At a charge of −3, its 6 nearest O (at first 1.91 to 2.06 Å away) move about 0.1 Å outwards. At a charge of −2, with one unpaired electron and 73% of the atoms' spin on one O, its 6 nearest O (at first 1.91 to 2.06 Å away) move about 0.1 Å outwards.", "With self-interaction taken out, the study in r²SCAN traps a hole 3.20 eV from the valence-band top, at a charge of −2. Methods can differ by half an eV or more on such a carrier, even on one structure.", "The study in r²SCAN has these doubts, which the hybrid hasn't tested. With the Fermi level at the valence-band top, Al on Ga's site and a distant vacancy of Al together cost 6.3 eV less, so there this vacancy may turn into such a pair.", "HSE06 often makes so wide a gap too narrow, by a few tenths of an eV or, in the widest, by over 2 eV, so levels may lie further from one edge or both than is given, and one just inside the true gap may be missed."]}, "run_times": {"this_property": ["Our DFT code, r²SCAN single point (20 atoms, 50 k-points): 4 s on 4 vCPUs (AMD EPYC 9R45).", "Our DFT code, HSE06 single point with band energies (20 atoms, 32 k-points, bands at 1 k-point): 32 s on 16 vCPUs (AMD EPYC).", "Our DFT code, r²SCAN single point with band energies (20 atoms, 108 k-points, bands at 4 k-points): 10 s on 4 vCPUs (AMD EPYC).", "Our DFT code, r²SCAN DFPT Γ-point phonons, permittivity and Born charges with their ground state (20 atoms, 50 k-points, further k-points of its own for the field's response): 23 s on 16 vCPUs (AMD EPYC).", "pydefect, finite-size charge corrections, 72 runs: 2 to 4 s each on 4 vCPUs, summing to 2.7 min.", "Its runs, timed or not, include those on the perfect crystal, and the semilocal search for the defect's structures."]}}